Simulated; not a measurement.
{"formula": "Mg5InGa4", "space_group": "P4/mmm", "property": "Bader charges", "method": {"name": "r²SCAN, with Bader's analysis of the density", "program": "our DFT code", "known_error": "In our tests on over 100 crystals, our DFT code's and VASP's mean charges of an element differed by 0.01 e in the median, and by about 0.3 e at most, in perchlorates, where our DFT code's match a calculation with all the electrons."}, "notes": ["Sites are numbered by element in the order of the structure's list, and are given only where an element's atoms differ by 0.05 e or more.", "A Bader charge is not an oxidation state: in a salt it's usually smaller, and in an alloy it also counts how the atoms share the space.", "Our own script averages the atoms' charges, and gives any maximum of the density on a bond between two like atoms of a non-metal or metalloid to those atoms.", "Electrons between the atoms, as in an electride, count as an atom's unless the density has a maximum there."], "caution": "The crystal's structure or ground state is in some doubt; see the notes after the results.", "structure": {"cell": {"a": 3.329, "c": 17.6}, "sites": [["Mg", "1a", 0, 0, 0], ["Mg", "2g", 0, 0, 0.1898], ["Mg", "2g", 0, 0, 0.3815], ["In", "1d", 0.5, 0.5, 0.5], ["Ga", "2h", 0.5, 0.5, 0.0947], ["Ga", "2h", 0.5, 0.5, 0.2857]], "relaxed_in": "r²SCAN", "starting_structure": "a calculated one from the Alexandria database"}, "values": {"mean_charges_e": {"Mg": 1.53, "In": -1.26, "Ga": -1.6}, "charges_of_unlike_sites_e": {"Ga1": -1.55, "Ga2": -1.64}, "mean_basin_volumes_Å3": {"Mg": 6.8, "In": 36.0, "Ga": 31.2}}, "ground_state": {"method": "r²SCAN", "program": "our DFT code", "energy_above_hull_meV_per_atom": 52, "magnetic_order": "none"}, "notes_on_the_results": {"notes": ["The remaining notes are on the crystal's structure and ground state.", "Started from a learned potential's guess instead, DFT relaxes the crystal into another form, with space group P4/mmm and 19.33 Å³ per atom, which is 10 meV per atom lower, and which the energy above the hull doesn't count."]}, "run_times": {"this_property": ["Our DFT code, r²SCAN single point with Bader charges (10 atoms, 484 k-points): 20 s on 4 vCPUs (AMD EPYC)."]}}